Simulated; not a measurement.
{"formula": "Na2CeCdO4", "space_group": "P2/m", "property": "spin–orbit splittings at the band edges", "method": {"name": "r²SCAN with spin–orbit coupling", "program": "dft", "known_error": "In our tests on 11 semiconductors with no atom heavier than tellurium, r²SCAN's split-off energies were typically 5% under the measured ones (in Carrier and Wei, arXiv:cond-mat/0403409), while its gaps are usually too narrow, and its spin splittings have had only one test against measurement (Sakano et al., arXiv:1205.3005)."}, "notes": ["The bands, and so the gap, were made self-consistent with spin–orbit coupling, with no atom moved.", "The crystal has an inversion, which with time reversal keeps every level twofold, so no band's spins are split.", "Coordinates of k are in the reciprocal axes of the conventional cell.", "The remaining notes are on the crystal's structure and ground state.", "The gap of an oxide of Zn, Cd, In or tetravalent Sn in r²SCAN is often half the real one."], "structure": {"cell": {"a": 5.736, "b": 3.483, "c": 5.85, "beta": 109.12}, "sites": [["Na", "1a", 0, 0, 0], ["Na", "1e", 0.5, 0.5, 0], ["Ce", "1f", 0, 0.5, 0.5], ["Cd", "1g", 0.5, 0, 0.5], ["O", "2m", 0.2229, 0, 0.7239], ["O", "2n", 0.2487, 0.5, 0.2797]], "relaxed_in": "r²SCAN", "starting_structure": "a calculated one from the Alexandria database"}, "values": {"r²SCAN_gap_without_the_coupling_eV": 2.27, "r²SCAN_gap_with_the_coupling_eV": 2.21, "valence_top_at": "zone-boundary point k = (0.5, 0, −0.5)", "conduction_bottom_at": "zone-boundary point k = (0, 0, 0.5)", "valence_spin_splitting_meV": 0, "valence_spin_splitting_coefficient_α_eV_Å": 0, "conduction_spin_splitting_meV": 0, "conduction_spin_splitting_coefficient_α_eV_Å": 0}, "ground_state": {"method": "r²SCAN", "program": "dft", "energy_above_hull_meV_per_atom": 21, "magnetic_order": "none"}, "notes_on_the_results": {"notes": ["Without the coupling, neither edge is a threefold level that lies clear of the other bands, so no split-off energy is given."]}, "run_times": {"this_property": ["r²SCAN+SOC single point with band energies (8 atoms, 80 k-points, with a search for the band edges over many further k-points): 5 s on 16 vCPUs (AMD EPYC)."]}}